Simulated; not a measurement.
{"formula": "Ti6Ni5Ru", "space_group": "C2/m", "property": "magnetic ground state among collinear orders", "method": {"name": "r²SCAN", "program": "dft", "known_error": "On metals of V to Ni other than oxides and halides in our tests, it told rightly whether a magnet has a net moment or is an antiferromagnet in 82 of 96, made strong magnets' net moments 14% too large on average, and gave moments to 13 of 22 that have no magnetic order. Its competing phases and elements may have used any of our builds. Put on one zero, their energies agreed within 0.13 meV per atom in nine of ten, but about one magnetic run in fifty ended in another state."}, "notes": ["The moments are spins alone, and a site's is that within a sphere whose radius is about 0.4 of its atom's shortest bond.", "A label such as Ti2 counts that element's sites, in the structure's order.", "Plain r²SCAN's moments in the antiferromagnetic metals that we tested were about right where the measured ones are large, but 1 to 2 μB too high where those are about 2 μB or less. Plain r²SCAN also gives moments, small or large, to many metals that have no magnetic order."], "caution": "Some of these results are doubtful; see the notes after them.", "values": {"magnetic_order": "antiferromagnetic", "kind_of_order_is_decided_in_this_method": false, "net_moment_μB_per_formula_unit": 0.0, "site_moments_μB": {"Ti2": [0.44, -0.44], "Ni1": [0.58, -0.58], "Ni3": [0.11, -0.11]}, "list_of_orders": [{"order": "the ground state's order (spins opposed in none of the Ni1–Ti2 pairs at 2.65 Å, all of the Ti2–Ti2 pairs at 3.21 Å, all of the Ni1–Ni1 pairs at 4.31 Å, all of the Ti2–Ti2 pairs at 4.37 Å and none at 4.40 Å)", "energy_meV_per_magnetic_atom": -2.8}, {"order": "parallel spins", "energy_meV_per_magnetic_atom": 0}, {"order": "spins opposed in half of the Ni1–Ti2 pairs at 2.65 Å, none of the Ti2–Ti2 pairs at 3.21 Å, none of the Ni1–Ni1 pairs at 4.31 Å, all of the Ti2–Ti2 pairs at 4.37 Å and all at 4.40 Å", "energy_meV_per_magnetic_atom": 3.6}]}, "structure": {"cell": {"a": 13.144, "b": 5.949, "c": 4.31, "beta": 104.95}, "sites": [["Ti", "4g", 0, 0.2471, 0], ["Ti", "8j", 0.1732, 0.2497, 0.6445], ["Ni", "2c", 0, 0, 0.5], ["Ni", "4i", 0.1576, 0, 0.0975], ["Ni", "4i", 0.3424, 0, 0.8884], ["Ru", "2d", 0, 0.5, 0.5]], "relaxed_in": "r²SCAN", "starting_structure": "a calculated one from the Alexandria database"}, "ground_state": {"method": "r²SCAN", "program": "dft", "energy_above_hull_meV_per_atom": 53}, "notes_on_the_results": {"notes": ["By their coarse meshes of k-points, the list's energies can be several meV off.", "The crystal's relaxation began in space group Immm with 12 atoms in the primitive cell, and didn't keep that symmetry.", "The magnetic order is undecided, since the lowest states are too close to rank with confidence. One of them has a net moment of 3.4 μB per formula unit, and the values are for another. Spins are parallel out to 2.97 Å, and opposed in all of the Ti2–Ti2 pairs at 3.21 Å and in none at 3.97 Å.", "This is the lowest state found from 22 collinear starts. The list's distances and energies, per magnetic atom, are from rougher runs with fewer k-points, on one structure close to the final one. With the two compared states relaxed and with the full k-points, this state lies 13.8 meV per magnetic atom below parallel spins. In the list, the lowest state with parallel spins has a net 3.4 μB per formula unit, and the compared run has 0.6. The list leaves out further states, from +17.8 up. The atoms that count as magnetic here are 2/3 of the Ti and 1/5 of the Ni.", "A start with parallel spins that is relaxed from this order's structure ends 3.2 meV per magnetic atom above it. So the larger difference holds a change of structure, and isn't only a coupling of the spins.", "Parallel spins gain 15.3 meV per magnetic atom by a distortion that changes the crystal's symmetry, to which an opposed order led, and the comparison allows for that."]}}